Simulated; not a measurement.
{"formula": "C28H24Cd2N6O12", "space_group": "P-1", "property": "relaxed structure and formation energy", "method": {"name": "r²SCAN+rVV10", "program": "dft", "known_error": "On molecular and organic crystals with hydrogen in our tests, none with a Hubbard U, it put 14 formation energies 0.1 eV per atom below their measured enthalpies, and made volumes 5% too small, on average. Its competing phases and elements may have used any of our builds. Put on one zero, their energies agreed within 0.13 meV per atom in nine of ten, but about one magnetic run in fifty ended in another state."}, "notes": ["The hull is built from a list of measured and predicted phases of these elements, in the same method. Most of those were relaxed by a learned potential and then loosely by DFT, which in a few left the potential's cell as it was.", "The formation energy leaves out zero-point energy, which matters with so much hydrogen.", "An organic compound can lie far above the hull and still keep, since its bonds change only over high barriers.", "The groups are judged by their atoms' distances, and leave out bonds to metals.", "A label such as N1 counts that element's sites, in the structure's order.", "The formation energy is relative to N₂ molecules, H₂ molecules, hcp Cd, graphite and O₂ molecules.", "Our list of phases has no other structure of this formula, so none was compared.", "The gap in r²SCAN+rVV10 is typically 20 to 30% too narrow, by our tests."], "values": {"formation_energy_eV_per_atom": -0.306, "energy_above_hull_meV_per_atom": 274, "cohesive_energy_eV_per_atom": 4.99, "band_gap_eV": 3.03, "gap_is_direct": false, "least_direct_gap_eV": 3.05, "density_g_per_cm3": 2.08, "volume_Å3_per_atom": 9.57, "magnetic_order": "none", "covalent_groups_of_non_metals_per_formula_unit": {"C12H8N2": 2, "NO3": 2, "H2O": 2, "C4H4O4": 1}, "dimensions_of_bonding": 1, "is_polar": false, "nearest_neighbours_Å": {"H–O": 0.98, "H–C": 1.08, "N–O": 1.23, "C–O": 1.24, "N–C": 1.32, "C–C": 1.36, "Cd–O": 2.26}, "neighbours": {"N1 and N3": "2 C at 1.32 to 1.35 Å (119° apart) and 1 Cd at 2.36 to 2.37 Å", "N2": "3 O (1 at 1.23, 1 at 1.26 and 1 at 1.27 Å)", "H1, H2, H4, H5, H6, H7, H8, H10, H11 and H12": "1 C at 1.08 to 1.09 Å", "H3": "1 O at 0.98 Å, facing 1 O at 1.75 Å (O–H···O 172°)", "H9": "1 O at 0.99 Å, facing 1 O at 1.67 Å (O–H···O 173°)", "Cd": "5 O at 2.26 to 2.50 Å and 2 N at 2.36 and 2.37 Å [1 more N at 2.90 Å]", "C1 and C9": "3 C at 1.41 to 1.43 Å", "C2 and C5": "1 N at 1.35 Å and 2 C at 1.42 to 1.44 Å", "C3, C4, C7, C8, C12 and C13": "1 H at 1.08 to 1.09 Å and 2 C at 1.36 to 1.43 Å (C–C–C 119 to 121°)", "C6 and C10": "1 H at 1.08 Å, 1 N at 1.32 Å and 1 C at 1.40 Å (N–C–C 123°)", "C11": "2 O at 1.24 and 1.28 Å (124° apart) and 1 C at 1.51 Å", "C14": "2 H at 1.09 Å (109° apart) and 2 C at 1.51 and 1.54 Å (C–C–C 108°)", "O1 and O2": "1 N at 1.26 to 1.27 Å and 1 Cd at 2.49 to 2.50 Å (N–O–Cd 95 to 96°)", "O3": "1 C at 1.28 Å and 2 Cd at 2.26 and 2.42 Å", "O4": "1 N at 1.23 Å", "O5": "2 H at 0.98 and 0.99 Å (105° apart) and 1 Cd at 2.33 Å", "O6": "1 C at 1.24 Å"}, "shortest_distances_of_other_pairs_Å": {"Cd–Cd": 3.79}, "lowest_mixture_of_other_formulas": [{"formula": "NH4CH2O2N", "space_group": "Ibam", "share_of_atoms": 0.344, "formation_energy_eV_per_atom": -0.731, "structure_is_from": "the Materials Project"}, {"formula": "C", "share_of_atoms": 0.34}, {"formula": "(NH4)2CO3·H2O", "space_group": "Pnma", "share_of_atoms": 0.177, "formation_energy_eV_per_atom": -0.855, "structure_is_from": "OQMD"}, {"formula": "Cd(OH)2", "space_group": "Cm", "share_of_atoms": 0.104, "formation_energy_eV_per_atom": -1.19, "structure_is_from": "the Materials Project"}, {"formula": "CdCO3", "space_group": "R-3c", "share_of_atoms": 0.035, "formation_energy_eV_per_atom": -1.547, "structure_is_from": "the Materials Project"}], "energy_above_that_mixture_meV_per_atom": 274}, "structure": {"cell": {"a": 7.646, "b": 9.205, "c": 11.159, "alpha": 102.71, "beta": 105.83, "gamma": 105.81}, "sites": [["N", "2i", 0.0431, 0.2803, 0.2762], ["N", "2i", 0.1097, 0.3842, 0.6834], ["N", "2i", 0.2228, 0.0212, 0.7953], ["H", "2i", 0.0805, 0.7813, 0.1607], ["H", "2i", 0.1627, 0.4598, 0.0129], ["H", "2i", 0.2431, 0.6269, 0.6139], ["H", "2i", 0.2614, 0.4782, 0.4155], ["H", "2i", 0.3245, 0.052, 0.2243], ["H", "2i", 0.3465, 0.6053, 0.2546], ["H", "2i", 0.3567, 0.2153, 0.7505], ["H", "2i", 0.3477, 0.843, 0.4011], ["H", "2i", 0.4057, 0.7418, 0.5827], ["H", "2i", 0.4477, 0.6181, 0.0159], ["H", "2i", 0.4789, 0.0165, 0.6345], ["H", "2i", 0.5094, 0.2687, 0.1617], ["Cd", "2i", 0.0549, 0.8464, 0.578], ["C", "2i", 0.0159, 0.7388, 0.9519], ["C", "2i", 0.0545, 0.8006, 0.8526], ["C", "2i", 0.1172, 0.8304, 0.0871], ["C", "2i", 0.1306, 0.4114, 0.088], ["C", "2i", 0.1952, 0.9583, 0.8901], ["C", "2i", 0.1825, 0.4203, 0.3112], ["C", "2i", 0.2308, 0.4905, 0.2198], ["C", "2i", 0.2511, 0.9787, 0.1222], ["C", "2i", 0.2937, 0.0457, 0.0253], ["C", "2i", 0.3449, 0.169, 0.8303], ["C", "2i", 0.3569, 0.1375, 0.5094], ["C", "2i", 0.428, 0.2003, 0.0591], ["C", "2i", 0.4527, 0.2624, 0.9611], ["C", "2i", 0.4931, 0.9337, 0.4413], ["O", "2i", 0.0167, 0.7498, 0.3425], ["O", "2i", 0.1456, 0.422, 0.5872], ["O", "2i", 0.1916, 0.0796, 0.5201], ["O", "2i", 0.1971, 0.4756, 0.7967], ["O", "2i", 0.2983, 0.7378, 0.6173], ["O", "2i", 0.396, 0.2423, 0.4571]], "relaxed_in": "r²SCAN+rVV10", "before_relaxation": {"source": "a measured one from the Crystallography Open Database", "space_group": "P-1", "cell": {"a": 7.735, "b": 9.447, "c": 11.206, "alpha": 102.28, "beta": 106.06, "gamma": 107}, "sites": [["N", "2i", 0.0501, 0.2797, 0.28], ["N", "2i", 0.1132, 0.3852, 0.6844], ["N", "2i", 0.2174, 0.0166, 0.7915], ["H", "2i", 0.0885, 0.7863, 0.1487], ["H", "2i", 0.1662, 0.4588, 0.0298], ["H", "2i", 0.238, 0.6402, 0.606], ["H", "2i", 0.2601, 0.4738, 0.4067], ["H", "2i", 0.3107, 0.0318, 0.2084], ["H", "2i", 0.338, 0.5886, 0.2533], ["H", "2i", 0.3565, 0.207, 0.7604], ["H", "2i", 0.3643, 0.8539, 0.4022], ["H", "2i", 0.373, 0.736, 0.58], ["H", "2i", 0.4644, 0.6396, 0.0197], ["H", "2i", 0.4758, 0.0177, 0.6247], ["H", "2i", 0.4973, 0.2515, 0.1454], ["Cd", "2i", 0.0454, 0.8451, 0.5748], ["C", "2i", 0.0091, 0.7368, 0.9475], ["C", "2i", 0.0472, 0.7983, 0.8497], ["C", "2i", 0.1133, 0.8288, 0.0828], ["C", "2i", 0.1372, 0.4122, 0.0926], ["C", "2i", 0.1893, 0.9555, 0.8877], ["C", "2i", 0.1898, 0.4193, 0.3159], ["C", "2i", 0.2371, 0.4888, 0.2243], ["C", "2i", 0.2449, 0.9734, 0.118], ["C", "2i", 0.289, 0.0423, 0.0221], ["C", "2i", 0.3403, 0.1629, 0.8271], ["C", "2i", 0.3553, 0.132, 0.5059], ["C", "2i", 0.423, 0.1927, 0.0559], ["C", "2i", 0.448, 0.2563, 0.9588], ["C", "2i", 0.4957, 0.9368, 0.4427], ["O", "2i", 0.0112, 0.7484, 0.3433], ["O", "2i", 0.1556, 0.4212, 0.5899], ["O", "2i", 0.1906, 0.0745, 0.517], ["O", "2i", 0.193, 0.4764, 0.7976], ["O", "2i", 0.2864, 0.7375, 0.6138], ["O", "2i", 0.3962, 0.2326, 0.4532]]}}, "measured": ["Measured at 110 K: a = 7.735 Å, b = 9.447 Å, c = 11.206 Å, α = 102.28°, β = 106.06° and γ = 107.00° (Li et al., Acta Crystallographica E, 2012; COD 2235668). The relaxed volume is 3.3% smaller. In the measured cell, the relaxed fractional coordinates put every atom but H within 0.10 Å of its measured place, and every H within 0.24 Å. A measured place of H is often rough, above all where it was found with X-rays, which hardly see H and put it too near the atom that it is bonded to."], "notes_on_the_results": {"notes": ["DFT reaches this structure both by itself and after a learned potential has taken the relaxation's first steps. No distortion of lower symmetry was looked for, except any that an order of spins or orbitals brings, so the crystal may be unstable against one.", "Through its 3 O, N2 shares an edge with 1 Cd. Through its 5 O, Cd shares edges with 1 N and 1 Cd. That count leaves out C.", "The strongest bonds, judged by their lengths, form chains, and the shortest contact between those is H–O at 1.75 Å. Between atoms other than H it is O–O at 2.73 Å.", "No moments survive from a start with parallel spins.", "The band gap is indirect, from the zone-boundary point k = (0.5, 0, −0.5) to a point near k = (0.39, 0.4, −0.35). The least direct gap lies at a point near k = (−0.51, 0.27, 0.52). Here k is in the reciprocal axes of the conventional cell."]}, "run_times": {"relaxation_and_ground_state": ["The learned potential PET-MAD, first guess at the structure, which DFT may not use (72 atoms): 57 s on 4 vCPUs (AMD EPYC).", "r²SCAN+rVV10 single point, 2 runs (72 atoms, 18 k-points, spin-polarised): 20 to 28 s each on 16 vCPUs (AMD EPYC).", "r²SCAN+rVV10 relaxation, 4 runs (72 atoms): from 23 s (12 k-points, 6 steps) to 59 s (18 k-points, 14 steps) on 16 vCPUs (AMD EPYC), summing to 2.4 min.", "r²SCAN+rVV10 single point with band energies, 2 runs (72 atoms, 18 k-points): 19 s (bands at 52 k-points) and 30 s (bands at 84 k-points) on 16 vCPUs (AMD EPYC).", "Together these used 68 vCPU-minutes."]}}